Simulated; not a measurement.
{"material": "YTe on ZnTe(110)", "family": "metallic compounds on III–V and II–VI semiconductors", "design": {"semiconductor": "ZnTe", "face": "(110)", "contact": "YTe"}, "name": "YTe on ZnTe(110)", "semiconductor": "ZnTe", "semiconductor_face": "(110)", "contact": "YTe", "contact_structure": "relaxed from COD 9008769", "contact_space_group": "Fm-3m", "spin": "none, so any magnetic order is left out", "terminating_element": null, "segregated_element": null, "method": "Periodic cells of alternating semiconductor and contact, each with two interfaces and its own orientation of the contact, which takes the strain. The learned potential PET-MAD chose each cell's endings and arrangement. Our DFT code then relaxed all but the semiconductor's middle in r²SCAN (PAW, 480 eV). A barrier joins r²SCAN's Fermi level to the bulk's HSE06 band edges through the electrostatic potential in that middle, with spin–orbit coupling in the valence edge. It and the interface energy are means of the cell's two interfaces. The interface energy is against the bulk semiconductor and the strained contact, whose strain energy is the learned potential's, at the chemical potentials given, which are in the middle of any range that is left free, and against the pure element for any added atoms. That with no reservoir has each cell at the potentials that favour it least, of those that the two crystals allow. A relaxation has settled once its forces are under 0.12 eV/Å and the next step promises under 0.03 eV, or once they are under 0.35 eV/Å and two steps have gained under 0.03 eV.", "check_against_measurements": {"summary": "This method failed its comparison with measurements on such contacts. Against 47 published barriers of cleanly laid contacts on III–V crystals, nearly all pure metals and two on an antimony-covered face, it was 0.30 eV off (root mean square), and 0.19 eV too low on average. The difference between two contacts on one crystal was 0.22 eV off, which is worse than the 0.17 eV of predicting none, though the difference between two semiconductors under one metal did beat that. These compounds, the ordered alloys and interface energies are unchecked. So these values are this method's, and aren't known to be a real contact's.", "properties": {}}, "notes": ["every interface is clean and at 0 K; the search lets the outer 3 to 4 Å of each crystal mix, which for a reactive metal can take up most or all of the contact, as that may be only 11 Å thick", "the search is short and can miss the lowest arrangement, and the barriers have no image lowering or band bending", "the k-mesh is shifted to leave out the zone's centre, so states at a band's very edge aren't sampled; a negative barrier means that the Fermi level lies in the band, and its size is rough", "VASP supplied the band edges' small steps from the k-mesh to the true extrema, and the spin–orbit shift", "the comparison with measurements above has no II–VI crystal; in a separate one, electron barriers on ZnS, ZnTe and CdTe were nearly 0.4 eV too low"], "caution": "Some of these results are doubtful; see the notes after them.", "electron_barrier_eV": 0.87, "hole_barrier_eV": 1.09, "hse06_band_gap_eV": 1.96, "interface_energy_J_per_m2": -0.52, "interface_energy_with_no_reservoir_J_per_m2": -0.18, "values_are": "means over the cells", "cells_without_a_result": 0, "barrier_standard_error_eV": 0.6, "barrier_standard_error_is": "from these cells' scatter", "chemical_potentials_against_the_elements_eV": {"Zn": -0.57, "Te": -0.57, "Y": -2.51}, "cells": [{"contact_face": "(110)", "contact_strains_percent": [-0.8, -0.8], "area_angstrom2": 52.9, "formula": "Te42Y14Zn24", "electron_barrier_eV": 1.47, "hole_barrier_eV": 0.49, "interface_energy_J_per_m2": -0.73, "k_mesh": [4, 4, 1], "largest_force_eV_per_angstrom": 0.059, "relaxation_settled": true, "thickest_mixed_layer_angstrom": 0.2, "contact_atoms": 28, "contact_atoms_over_3.6_angstrom_from_the_semiconductors": 24, "structure_from_the_learned_potential": {"lattice_angstrom": [[4.324, 6.115, 0.0], [-4.324, 6.115, 0.0], [2.167, 3.067, 45.909]], "species": ["Te", "Te", "Y", "Y", "Te", "Te", "Y", "Te", "Te", "Y", "Zn", "Te", "Te", "Zn", "Te", "Zn", "Zn", "Te", "Zn", "Te", "Zn", "Te", "Te", "Te", "Zn", "Zn", "Te", "Te", "Zn", "Zn", "Te", "Te", "Zn", "Zn", "Te", "Te", "Zn", "Zn", "Te", "Te", "Zn", "Zn", "Te", "Te", "Zn", "Zn", "Te", "Te", "Zn", "Zn", "Te", "Zn", "Zn", "Te", "Zn", "Te", "Te", "Zn", "Y", "Te", "Te", "Y", "Te", "Te", "Y", "Y", "Te", "Te", "Y", "Y", "Te", "Te", "Y", "Y", "Te", "Te", "Y", "Y", "Te", "Te"], "cartesian_positions_angstrom": [[-0.069, 4.987, -18.574], [-0.021, 11.094, -18.568], [-0.044, 1.928, -18.452], [-0.037, 8.04, -18.42], [2.119, 8.022, -16.364], [-2.201, 8.068, -16.368], [-2.225, 4.991, -16.006], [0.161, 4.901, -14.299], [-0.149, 11.075, -14.159], [-0.041, 1.89, -14.065], [-0.032, 6.14, -12.0], [-2.192, 7.71, -11.92], [2.185, 7.665, -11.877], [0.034, 12.155, -11.708], [-0.008, 4.643, -9.782], [2.104, 3.062, -9.739], [-2.106, 3.049, -9.726], [0.003, 10.619, -9.649], [-0.003, 6.122, -7.58], [-2.172, 7.65, -7.571], [0.002, 12.233, -7.554], [2.17, 7.64, -7.56], [0.0, 10.701, -5.405], [0.0, 4.586, -5.405], [2.162, 3.057, -5.405], [-2.162, 3.057, -5.405], [-2.162, 7.643, -3.243], [2.162, 7.643, -3.243], [-4.324, 6.115, -3.243], [0.0, 6.115, -3.243], [0.0, 10.701, -1.081], [0.0, 4.586, -1.081], [-2.162, 9.172, -1.081], [-2.162, 3.057, -1.081], [-2.162, 7.643, 1.081], [2.162, 7.643, 1.081], [-4.324, 6.115, 1.081], [0.0, 6.115, 1.081], [0.0, 10.701, 3.243], [0.0, 4.586, 3.243], [-2.162, 9.172, 3.243], [-2.162, 3.057, 3.243], [-2.162, 7.643, 5.405], [2.162, 7.643, 5.405], [-4.324, 6.115, 5.405], [0.0, 6.115, 5.405], [0.01, 4.583, 7.56], [-0.008, 10.706, 7.57], [-2.157, 9.174, 7.557], [2.161, 9.178, 7.582], [-2.154, 7.557, 9.646], [0.057, 6.101, 9.728], [4.273, 6.114, 9.739], [2.158, 7.691, 9.777], [-2.122, 9.092, 11.707], [0.028, 4.601, 11.877], [-0.024, 10.76, 11.918], [2.137, 9.192, 11.993], [2.126, 4.942, 14.067], [-2.302, 8.012, 14.158], [2.325, 7.953, 14.29], [-0.055, 8.046, 16.007], [-0.036, 11.123, 16.369], [-0.036, 4.96, 16.367], [-2.193, 4.977, 18.421], [2.125, 4.98, 18.459], [-2.178, 8.032, 18.571], [2.096, 8.039, 18.58], [-0.039, 8.037, 20.821], [-0.038, 1.924, 20.75], [-0.03, 11.098, 20.734], [-0.045, 4.978, 20.735], [-2.199, 4.986, 22.953], [2.126, 4.986, 22.951], [-2.232, 8.045, 22.958], [2.154, 8.043, 22.957], [-0.038, 8.043, 25.092], [-0.038, 1.929, 25.16], [-0.032, 11.105, 25.178], [-0.043, 4.985, 25.176]]}, "structure_relaxed_in_r2scan": {"lattice_angstrom": [[4.324, 6.115, 0.0], [-4.324, 6.115, 0.0], [2.163, 3.058, 45.899]], "species": ["Te", "Te", "Y", "Y", "Te", "Te", "Y", "Te", "Te", "Y", "Zn", "Te", "Te", "Zn", "Te", "Zn", "Zn", "Te", "Zn", "Te", "Zn", "Te", "Te", "Te", "Zn", "Zn", "Te", "Te", "Zn", "Zn", "Te", "Te", "Zn", "Zn", "Te", "Te", "Zn", "Zn", "Te", "Te", "Zn", "Zn", "Te", "Te", "Zn", "Zn", "Te", "Te", "Zn", "Zn", "Te", "Zn", "Zn", "Te", "Zn", "Te", "Te", "Zn", "Y", "Te", "Te", "Y", "Te", "Te", "Y", "Y", "Te", "Te", "Y", "Y", "Te", "Te", "Y", "Y", "Te", "Te", "Y", "Y", "Te", "Te"], "cartesian_positions_angstrom": [[-0.053, 4.992, -18.604], [-0.03, 11.098, -18.596], [-0.042, 1.934, -18.472], [-0.042, 8.042, -18.444], [2.116, 8.037, -16.391], [-2.198, 8.054, -16.39], [-2.219, 4.993, -16.033], [0.126, 4.898, -14.287], [-0.12, 11.1, -14.169], [-0.05, 1.908, -14.074], [-0.047, 6.129, -11.983], [-2.191, 7.726, -11.922], [2.174, 7.669, -11.893], [0.037, 12.153, -11.695], [-0.01, 4.644, -9.767], [2.103, 3.064, -9.73], [-2.106, 3.043, -9.726], [0.006, 10.621, -9.641], [-0.004, 6.12, -7.571], [-2.171, 7.65, -7.568], [0.002, 12.232, -7.546], [2.169, 7.641, -7.56], [0.0, 10.701, -5.405], [0.0, 4.586, -5.405], [2.162, 3.057, -5.405], [-2.162, 3.057, -5.405], [-2.162, 7.643, -3.243], [2.162, 7.643, -3.243], [-4.324, 6.115, -3.243], [0.0, 6.115, -3.243], [0.0, 10.701, -1.081], [0.0, 4.586, -1.081], [-2.162, 9.172, -1.081], [-2.162, 3.057, -1.081], [-2.162, 7.643, 1.081], [2.162, 7.643, 1.081], [-4.324, 6.115, 1.081], [0.0, 6.115, 1.081], [0.0, 10.701, 3.243], [0.0, 4.586, 3.243], [-2.162, 9.172, 3.243], [-2.162, 3.057, 3.243], [-2.162, 7.643, 5.405], [2.162, 7.643, 5.405], [-4.324, 6.115, 5.405], [0.0, 6.115, 5.405], [0.009, 4.582, 7.559], [-0.007, 10.705, 7.567], [-2.158, 9.172, 7.547], [2.16, 9.175, 7.572], [-2.154, 7.559, 9.64], [0.058, 6.094, 9.726], [4.268, 6.115, 9.73], [2.154, 7.694, 9.765], [-2.122, 9.088, 11.695], [0.014, 4.604, 11.892], [-0.027, 10.775, 11.921], [2.118, 9.178, 11.981], [2.114, 4.957, 14.073], [-2.281, 8.036, 14.17], [2.29, 7.947, 14.286], [-0.054, 8.044, 16.032], [-0.035, 11.104, 16.39], [-0.044, 4.974, 16.391], [-2.202, 4.982, 18.444], [2.122, 4.988, 18.472], [-2.19, 8.037, 18.601], [2.11, 8.045, 18.608], [-0.04, 8.039, 20.852], [-0.041, 1.922, 20.834], [-0.033, 11.097, 20.72], [-0.046, 4.981, 20.722], [-2.202, 4.99, 22.95], [2.124, 4.992, 22.95], [-2.216, 8.048, 22.952], [2.135, 8.047, 22.952], [-0.04, 8.045, 25.052], [-0.04, 1.93, 25.07], [-0.033, 11.103, 25.179], [-0.046, 4.988, 25.178]]}}, {"contact_face": "(110)", "contact_strains_percent": [-0.8, -0.8], "area_angstrom2": 79.3, "formula": "Te58Y21Zn31", "electron_barrier_eV": 0.27, "hole_barrier_eV": 1.69, "interface_energy_J_per_m2": -0.32, "k_mesh": [4, 4, 1], "largest_force_eV_per_angstrom": 0.117, "relaxation_settled": true, "thickest_mixed_layer_angstrom": 0.9, "contact_atoms": 42, "contact_atoms_over_3.6_angstrom_from_the_semiconductors": 34, "structure_from_the_learned_potential": {"lattice_angstrom": [[4.324, 6.115, 0.0], [-8.647, 6.115, 0.0], [-2.463, 1.968, 43.201]], "species": ["Te", "Te", "Y", "Te", "Y", "Y", "Te", "Te", "Te", "Y", "Te", "Y", "Y", "Y", "Te", "Te", "Te", "Te", "Te", "Zn", "Zn", "Zn", "Te", "Zn", "Te", "Zn", "Te", "Te", "Zn", "Te", "Te", "Te", "Zn", "Zn", "Zn", "Te", "Te", "Te", "Zn", "Zn", "Zn", "Te", "Te", "Te", "Zn", "Zn", "Zn", "Te", "Te", "Te", "Zn", "Zn", "Zn", "Te", "Te", "Te", "Zn", "Zn", "Zn", "Te", "Te", "Te", "Zn", "Zn", "Zn", "Te", "Zn", "Te", "Zn", "Te", "Zn", "Zn", "Zn", "Zn", "Te", "Te", "Te", "Zn", "Te", "Te", "Te", "Y", "Y", "Te", "Y", "Te", "Te", "Y", "Te", "Y", "Te", "Te", "Y", "Y", "Y", "Te", "Te", "Te", "Y", "Y", "Y", "Te", "Te", "Te", "Y", "Y", "Y", "Te", "Te", "Te"], "cartesian_positions_angstrom": [[2.71, 4.89, -17.342], [-3.029, 2.793, -17.255], [-7.39, 5.904, -17.398], [-4.511, 7.009, -17.259], [-1.559, 7.954, -17.104], [-0.189, 3.89, -17.131], [0.722, 1.765, -15.184], [-1.426, 5.738, -15.061], [-2.315, 10.128, -15.082], [-4.854, 8.418, -14.408], [2.389, 4.743, -13.544], [0.026, 6.147, -12.475], [-0.187, 0.635, -12.452], [-5.052, 4.251, -12.369], [-2.516, 2.511, -12.331], [-2.366, 7.913, -11.951], [-5.955, 7.199, -11.847], [-4.333, 10.896, -9.89], [0.072, 4.549, -9.85], [-6.315, 9.158, -9.736], [-2.25, 9.23, -9.61], [-2.152, 3.101, -9.614], [-4.315, 4.572, -9.524], [0.008, 6.065, -7.588], [-6.505, 7.67, -7.587], [-4.313, 12.196, -7.566], [2.171, 7.592, -7.58], [-2.164, 7.623, -7.569], [-4.357, 6.204, -7.437], [-4.324, 4.586, -5.405], [-4.324, 10.701, -5.405], [0.0, 4.586, -5.405], [-2.162, 9.172, -5.405], [-6.486, 9.172, -5.405], [-2.162, 3.057, -5.405], [-2.162, 7.643, -3.243], [-6.486, 7.643, -3.243], [-2.162, 1.529, -3.243], [-4.324, 6.115, -3.243], [-8.647, 6.115, -3.243], [0.0, 6.115, -3.243], [-4.324, 4.586, -1.081], [-4.324, 10.701, -1.081], [0.0, 4.586, -1.081], [-2.162, 9.172, -1.081], [-6.486, 9.172, -1.081], [-2.162, 3.057, -1.081], [-2.162, 7.643, 1.081], [-6.486, 7.643, 1.081], [-2.162, 1.529, 1.081], [-4.324, 6.115, 1.081], [-8.647, 6.115, 1.081], [0.0, 6.115, 1.081], [-4.324, 4.586, 3.243], [-4.324, 10.701, 3.243], [0.0, 4.586, 3.243], [-2.162, 9.172, 3.243], [-6.486, 9.172, 3.243], [-2.162, 3.057, 3.243], [-2.162, 7.643, 5.405], [-6.486, 7.643, 5.405], [-2.162, 1.529, 5.405], [-4.324, 6.115, 5.405], [-8.647, 6.115, 5.405], [0.0, 6.115, 5.405], [-4.341, 4.485, 7.497], [2.169, 3.104, 7.512], [-0.001, 4.599, 7.575], [-2.118, 3.032, 7.573], [-4.303, 10.709, 7.583], [-2.208, 9.106, 7.59], [-4.237, 5.961, 9.584], [-4.319, 12.242, 9.702], [-0.032, 6.093, 9.738], [-6.44, 7.685, 9.707], [-2.164, 1.549, 9.802], [-2.197, 7.67, 9.812], [1.984, 3.392, 11.71], [-4.225, 4.656, 11.916], [-0.058, 4.87, 12.045], [-4.455, 10.946, 12.088], [-4.203, 7.666, 12.153], [-0.91, 2.09, 12.55], [-6.812, 7.717, 13.837], [-6.326, 4.702, 13.954], [-2.517, 7.92, 14.581], [-2.138, 3.333, 15.01], [-2.558, 5.816, 16.702], [-5.492, 4.897, 17.029], [-1.214, 1.866, 17.419], [0.302, 6.76, 17.217], [1.626, 2.811, 17.251], [-6.266, 6.894, 19.235], [0.985, 4.765, 19.401], [-0.556, 8.881, 19.235], [3.877, 5.74, 19.331], [-2.005, 3.92, 19.403], [-3.373, 7.853, 19.138], [-1.188, 1.708, 21.551], [-2.68, 6.022, 21.562], [-4.028, 9.791, 21.482], [0.234, 6.908, 21.488], [-5.52, 4.842, 21.488], [1.701, 2.721, 21.58], [-0.514, 8.89, 23.69], [-6.236, 6.814, 23.786], [0.943, 4.87, 23.664], [-3.391, 7.903, 23.842], [3.879, 5.738, 23.714], [-1.957, 3.869, 23.685]]}, "structure_relaxed_in_r2scan": {"lattice_angstrom": [[4.324, 6.115, 0.0], [-8.647, 6.115, 0.0], [-2.446, 1.97, 43.165]], "species": ["Te", "Te", "Y", "Te", "Y", "Y", "Te", "Te", "Te", "Y", "Te", "Y", "Y", "Y", "Te", "Te", "Te", "Te", "Te", "Zn", "Zn", "Zn", "Te", "Zn", "Te", "Zn", "Te", "Te", "Zn", "Te", "Te", "Te", "Zn", "Zn", "Zn", "Te", "Te", "Te", "Zn", "Zn", "Zn", "Te", "Te", "Te", "Zn", "Zn", "Zn", "Te", "Te", "Te", "Zn", "Zn", "Zn", "Te", "Te", "Te", "Zn", "Zn", "Zn", "Te", "Te", "Te", "Zn", "Zn", "Zn", "Te", "Zn", "Te", "Zn", "Te", "Zn", "Zn", "Zn", "Zn", "Te", "Te", "Te", "Zn", "Te", "Te", "Te", "Y", "Y", "Te", "Y", "Te", "Te", "Y", "Te", "Y", "Te", "Te", "Y", "Y", "Y", "Te", "Te", "Te", "Y", "Y", "Y", "Te", "Te", "Te", "Y", "Y", "Y", "Te", "Te", "Te"], "cartesian_positions_angstrom": [[2.68, 4.858, -17.266], [-3.077, 2.798, -17.218], [-7.433, 5.88, -17.393], [-4.54, 6.983, -17.267], [-1.604, 7.952, -17.153], [-0.249, 3.913, -17.209], [0.686, 1.805, -15.214], [-1.441, 5.761, -15.041], [-2.34, 10.14, -15.076], [-4.923, 8.433, -14.486], [2.369, 4.678, -13.396], [0.039, 6.183, -12.494], [-0.141, 0.622, -12.561], [-4.936, 4.273, -12.5], [-2.438, 2.503, -12.272], [-2.306, 7.989, -11.918], [-5.934, 7.172, -11.83], [-4.33, 10.874, -9.857], [0.078, 4.542, -9.815], [-6.306, 9.142, -9.784], [-2.236, 9.251, -9.608], [-2.157, 3.12, -9.624], [-4.308, 4.578, -9.529], [0.019, 6.066, -7.622], [-6.51, 7.675, -7.572], [-4.324, 12.193, -7.594], [2.172, 7.611, -7.555], [-2.151, 7.63, -7.543], [-4.354, 6.207, -7.481], [-4.324, 4.586, -5.405], [-4.324, 10.701, -5.405], [0.0, 4.586, -5.405], [-2.162, 9.172, -5.405], [-6.486, 9.172, -5.405], [-2.162, 3.057, -5.405], [-2.162, 7.643, -3.243], [-6.486, 7.643, -3.243], [-2.162, 1.529, -3.243], [-4.324, 6.115, -3.243], [-8.647, 6.115, -3.243], [0.0, 6.115, -3.243], [-4.324, 4.586, -1.081], [-4.324, 10.701, -1.081], [0.0, 4.586, -1.081], [-2.162, 9.172, -1.081], [-6.486, 9.172, -1.081], [-2.162, 3.057, -1.081], [-2.162, 7.643, 1.081], [-6.486, 7.643, 1.081], [-2.162, 1.529, 1.081], [-4.324, 6.115, 1.081], [-8.647, 6.115, 1.081], [0.0, 6.115, 1.081], [-4.324, 4.586, 3.243], [-4.324, 10.701, 3.243], [0.0, 4.586, 3.243], [-2.162, 9.172, 3.243], [-6.486, 9.172, 3.243], [-2.162, 3.057, 3.243], [-2.162, 7.643, 5.405], [-6.486, 7.643, 5.405], [-2.162, 1.529, 5.405], [-4.324, 6.115, 5.405], [-8.647, 6.115, 5.405], [0.0, 6.115, 5.405], [-4.342, 4.498, 7.494], [2.171, 3.101, 7.528], [0.001, 4.601, 7.556], [-2.121, 3.038, 7.597], [-4.307, 10.719, 7.57], [-2.213, 9.118, 7.602], [-4.283, 5.972, 9.602], [-4.328, 12.237, 9.729], [-0.039, 6.102, 9.731], [-6.455, 7.692, 9.685], [-2.162, 1.556, 9.792], [-2.202, 7.666, 9.779], [1.997, 3.392, 11.731], [-4.196, 4.673, 11.909], [-0.016, 4.922, 12.028], [-4.435, 10.923, 12.071], [-4.163, 7.679, 12.217], [-0.975, 2.191, 12.617], [-6.838, 7.698, 13.774], [-6.281, 4.67, 14.03], [-2.542, 7.913, 14.619], [-2.138, 3.387, 15.025], [-2.556, 5.83, 16.878], [-5.499, 4.91, 17.038], [-1.198, 1.838, 17.418], [0.304, 6.769, 17.213], [1.621, 2.803, 17.269], [-6.268, 6.895, 19.296], [0.969, 4.779, 19.423], [-0.535, 8.891, 19.26], [3.867, 5.744, 19.32], [-1.992, 3.9, 19.351], [-3.372, 7.869, 19.185], [-1.208, 1.772, 21.56], [-2.643, 5.877, 21.552], [-4.074, 9.867, 21.53], [0.224, 6.923, 21.487], [-5.529, 4.819, 21.488], [1.691, 2.728, 21.577], [-0.481, 8.897, 23.719], [-6.243, 6.804, 23.74], [0.923, 4.869, 23.645], [-3.378, 7.897, 23.768], [3.852, 5.768, 23.705], [-1.952, 3.854, 23.724]]}}], "notes_on_the_results": {"notes": ["a negative interface energy may mean that the two crystals gain by reacting, or may come from where a free chemical potential was put in its range. The barrier is that of the arrangements found, and another search could give a different one", "the search could add or remove atoms at the chemical potentials given, as if from a reservoir, and the interface energy includes what that gained; had the two crystals been their only source, with pure elements left over, the same cells would give −0.18 J/m², or less if those elements reacted in turn", "the calculated gap is 0.2 to 0.4 eV narrower than the measured one"]}, "run_times": ["structure search with the learned potential PET-MAD, 3 runs (80 to 110 atoms): 463 to 616 s each on 16 vCPUs (AMD EPYC).", "r²SCAN relaxation in our DFT code, 2 runs (80 to 110 atoms): 55 to 128 s each on 16 vCPUs (AMD EPYC).", "r²SCAN single point in our DFT code (80 atoms): 612 s on 16 vCPUs (AMD EPYC).", "r²SCAN single point in our DFT code (110 atoms): 99 s on 60 vCPUs (AMD EPYC)."]}